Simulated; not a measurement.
{"formula": "MgSiP2", "space_group": "I-42d", "property": "barrier to an ion's migration", "of": {"ion": "Mg", "charge": 2, "mechanism": "vacancy", "path": "the easiest"}, "method": {"name": "HSE06 in a supercell, on paths from nudged elastic bands in the learned potential PET-MAD", "program": "The DFT code, with UPET 0.3.1 and ASE 3.30 for the paths", "known_error": "In our tests on 21 barriers of charged defects in insulators, nearly all of them vacancies, HSE06 missed the measured one by 0.16 eV on average and was too low in 17, where r²SCAN missed by 0.13 eV."}, "notes": ["The barrier is the least energy, above the lowest form of one isolated vacancy, at which the hops that were found join into an endless path. The energy to make the vacancy, its binding to other defects, and zero-point motion are left out.", "The supercell has 64 atoms and repeats every 11.4 Å, with the crystal's lattice held. The vacancy is made by removing Mg²⁺, against a uniform background charge, so no polaron goes with it. The lattice is r²SCAN's, and HSE06's own could give another barrier. The potential has no notion of charge, so its own energies may be those of another charge.", "The potential's own values, the neighbours at the saddle and the size corrections come from structures that the learned potential PET-MAD relaxed and DFT didn't. The potential was trained on r²SCAN, and has no notion of charge.", "Each energy has its own size correction, for the strain between the defect and its periodic copies, which the potential finds in a cell of 320 atoms. By a sum over point charges, the charge's interaction with its copies makes the barrier too high by about 0.6 eV divided by the static permittivity, which wasn't calculated.", "HSE06 samples the supercell's whole zone with one special k-point.", "The search follows a limited number of forms and hops, and can miss a lower path.", "Fixed settings of the search for hops, unless a run says otherwise: BFGS relaxes the defect's forms to 0.015 eV/Å or for 150 steps, whichever comes first. A band starts with 5 to 9 images between its ends, and has springs of 1 eV/Å² and the improved tangent. FIRE moves it to 0.3 eV/Å or for 25 steps, and then, with its top image climbing and looser limits for the others, to 0.04 eV/Å or for 80 steps. A band that passes a resting place is split there. A top image that hasn't settled is then moved on its own, by BFGS. A hop is given up if its ends relax to other places, if over 0.12 eV/Å is left on its top image, or if an atom jumps over 2.2 Å between images. In a larger cell BFGS relaxes each form and saddle to 0.01 eV/Å or for 110 steps, with a saddle kept from moving along its band. Any band still running 120 minutes into the search is stopped, and so is any relaxation at 180 minutes.", "Fixed settings of DFT's correction of a hop: it takes up to 10 quasi-Newton steps, which start from the potential's force constants and move no atom over 0.2 Å. They end once the next is predicted to change the energy by under 0.02 eV, or 0.06 after the last that is allowed, and that change is added. A saddle whose first forces reach 0.15 eV/Å (rms) is also tested by a step off it, if any step is left. HSE06 takes its own such steps after the semilocal functional's, from that one's geometry and force constants wherever it has settled the cell.", "The remaining notes are on the crystal's structure and ground state.", "The gap in r²SCAN is typically 20 to 30% too narrow, by our tests."], "caution": "Some of these results are doubtful; see the notes after them.", "structure": {"cell": {"a": 5.722, "c": 10.192}, "sites": [["Mg", "4a", 0, 0, 0], ["Si", "4b", 0, 0, 0.5], ["P", "8d", 0.2927, 0.25, 0.125]], "relaxed_in": "r²SCAN", "starting_structure": "a calculated one from the Open Quantum Materials Database"}, "values": {"barrier_eV": 0.46, "path_crosses_the_crystal": "in all three directions", "hops_calculated_in_DFT": [{"between": "two Mg sites", "length_Å": 3.83, "direction": "along ⟨201⟩", "saddle_above_the_lowest_form_eV": 0.46}], "neighbours_of_the_moving_ion": {"at_the_limiting_saddle": "3 P at 2.43 to 2.59 Å, 2 more P at 2.92 to 2.95 Å and 2 Si at 3.09 Å", "nearest_other_atom_there": "P at 3.51 Å", "nearest_P_there_had_they_not_moved": "2.26 to 2.70 Å", "nearest_P_when_it_is_on_its_lattice_site": "4 at 2.54 Å"}, "size_correction_in_the_barrier_eV": -0.04, "by_the_learned_potential_alone": {"barrier_eV": 0.46, "energies_along_the_limiting_hop_without_size_correction_eV": [0.01, 0.16, 0.33, 0.43, 0.5, 0.42, 0.32, 0.14, 0.0], "limiting_hop_bows_by_Å": 0.6}}, "ground_state": {"method": "r²SCAN", "program": "dft", "energy_above_hull_meV_per_atom": 0, "magnetic_order": "none"}, "notes_on_the_results": {"notes": ["For the vacancy and the saddle, DFT's energy is that of a structure which the potential relaxed and DFT didn't, since DFT's forces on it were already small.", "For comparison, r²SCAN by the DFT code puts the limiting saddle 0.46 eV above the same form of the vacancy, with the same correction for the cell's size, where HSE06 has 0.46. The semilocal functional's forces were already small for the vacancy and the saddle, which it left as the potential had relaxed them.", "On the vacancy and the saddle as the potential had relaxed them, HSE06 found forces of 0.05 and 0.06 eV/Å (rms), so small that the gain from relaxing was only estimated.", "In the supercell the potential has 0.50 eV for the saddle that limits its own easiest path, and on the same structures, with no atom moved, a second potential, PET-OMat, has 0.46 eV."]}, "run_times": {"this_property": ["HSE06 single point, 3 runs: from 7 s (8 atoms, 32 k-points) to 36 s (63 atoms, 1 k-point, charged cell) on 16 vCPUs (AMD EPYC), summing to 77 s.", "r²SCAN single point, 3 runs: from 2 s (8 atoms, 32 k-points) to 12 s (63 atoms, 1 k-point, charged cell) on 4 vCPUs (AMD EPYC), summing to 25 s.", "The learned potential PET-MAD, relaxations and nudged elastic bands for a vacancy's hops (63 atoms, at least 1 path, minima and saddles relaxed again with 319 atoms): 60 s on 16 vCPUs (Intel Xeon).", "The learned potential PET-MAD, finite-difference Hessian to precondition DFT's steps, 2 runs (63 atoms): 39 to 42 s each on 4 vCPUs (Intel Xeon).", "Together these used 44 vCPU-minutes."]}}